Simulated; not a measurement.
{"formula": "C19H16N4S", "space_group": "P-1", "property": "spin–orbit splittings at the band edges", "method": {"name": "r²SCAN with spin–orbit coupling", "program": "dft", "known_error": "In our tests on 11 semiconductors with no atom heavier than tellurium, r²SCAN's split-off energies were typically 5% under the measured ones (in Carrier and Wei, arXiv:cond-mat/0403409), while its gaps are usually too narrow, and its spin splittings have had only one test against measurement (Sakano et al., arXiv:1205.3005)."}, "notes": ["The bands, and so the gap, were made self-consistent with spin–orbit coupling, with no atom moved.", "The crystal has an inversion, which with time reversal keeps every level twofold, so no band's spins are split.", "Coordinates of k are in the reciprocal axes of the conventional cell."], "caution": "The crystal's structure or ground state is in some doubt; see the notes after the results.", "structure": {"cell": {"a": 8.809, "b": 8.992, "c": 10.876, "alpha": 105.61, "beta": 106.19, "gamma": 101.03}, "sites": [["C", "2i", 0.0243, 0.4545, 0.2782], ["C", "2i", 0.0135, 0.7126, 0.2392], ["C", "2i", 0.0591, 0.7582, 0.6526], ["C", "2i", 0.0658, 0.3917, 0.3854], ["C", "2i", 0.0901, 0.8732, 0.5915], ["C", "2i", 0.1057, 0.6111, 0.2776], ["C", "2i", 0.0935, 0.8683, 0.253], ["C", "2i", 0.1671, 0.7821, 0.7839], ["C", "2i", 0.1898, 0.6486, 0.958], ["C", "2i", 0.1904, 0.1757, 0.0991], ["C", "2i", 0.2243, 0.0097, 0.6642], ["C", "2i", 0.2785, 0.668, 0.3278], ["C", "2i", 0.2649, 0.9248, 0.3057], ["C", "2i", 0.3003, 0.9187, 0.8578], ["C", "2i", 0.3274, 0.0331, 0.796], ["C", "2i", 0.3529, 0.3013, 0.1617], ["C", "2i", 0.3571, 0.8239, 0.3422], ["C", "2i", 0.3788, 0.5046, 0.6942], ["C", "2i", 0.4187, 0.4085, 0.1083], ["H", "2i", 0.01, 0.8565, 0.4904], ["H", "2i", 0.0211, 0.9473, 0.2268], ["H", "2i", 0.1202, 0.327, 0.7929], ["H", "2i", 0.1165, 0.5467, 0.9717], ["H", "2i", 0.1185, 0.1887, 0.0052], ["H", "2i", 0.12, 0.1857, 0.1679], ["H", "2i", 0.2034, 0.0537, 0.0739], ["H", "2i", 0.1955, 0.7595, 0.0337], ["H", "2i", 0.2474, 0.1024, 0.6197], ["H", "2i", 0.3141, 0.6373, 0.9726], ["H", "2i", 0.3273, 0.0475, 0.3194], ["H", "2i", 0.3499, 0.5899, 0.3572], ["H", "2i", 0.3791, 0.935, 0.9594], ["H", "2i", 0.3607, 0.4094, 0.0066], ["H", "2i", 0.4291, 0.1427, 0.8502], ["H", "2i", 0.4906, 0.8675, 0.3828], ["N", "2i", 0.1144, 0.6517, 0.8225], ["N", "2i", 0.2011, 0.4736, 0.4966], ["N", "2i", 0.2329, 0.4126, 0.5915], ["N", "2i", 0.4322, 0.4816, 0.8108], ["S", "2i", 0.4874, 0.3356, 0.3227]], "relaxed_in": "r²SCAN+rVV10", "starting_structure": "a measured one from the Crystallography Open Database"}, "values": {"r²SCAN_gap_without_the_coupling_eV": 1.74, "r²SCAN_gap_with_the_coupling_eV": 1.74, "valence_top_at": "zone-boundary point k = (−0.5, 0.5, 0.5)", "conduction_bottom_at": "near k = (0.42, 0.21, −0.29)", "valence_spin_splitting_meV": 0, "valence_spin_splitting_coefficient_α_eV_Å": 0, "conduction_spin_splitting_meV": 0, "conduction_spin_splitting_coefficient_α_eV_Å": 0}, "ground_state": {"method": "r²SCAN+rVV10", "program": "dft", "energy_above_hull_meV_per_atom": 228, "magnetic_order": "none"}, "notes_on_the_results": {"notes": ["Without the coupling, neither edge is a threefold level that lies clear of the other bands, so no split-off energy is given.", "The remaining notes are on the crystal's structure and ground state.", "Its volume ends 7% smaller than in the measured structure from which it began. The calculation leaves out thermal and zero-point expansion.", "In our tests on crystals of molecules, so narrow a gap in r²SCAN+rVV10 was typically 25 to 40% narrower than HSE06's, which may itself be too narrow."]}, "run_times": {"this_property": ["r²SCAN single point, 2 runs (80 atoms): 15 s (18 k-points) and 53 s (72 k-points) on 16 vCPUs (Intel Xeon).", "r²SCAN single point with band energies, 3 runs (80 atoms, 18 k-points): from 32 s (bands at 15 k-points) to 71 s (bands at 70 k-points) on 16 vCPUs (Intel Xeon), summing to 2.5 min.", "r²SCAN+SOC single point with band energies (80 atoms, 18 k-points, with a search for the band edges over many further k-points): 65 s on 16 vCPUs (Intel Xeon).", "Together these used 76 vCPU-minutes."]}}